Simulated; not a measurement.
{"formula": "Ba2VO3(PO4)", "space_group": "Cm", "property": "orbital make-up of the electronic states", "method": {"name": "r²SCAN, with Löwdin's projections of the states", "program": "our DFT code", "known_error": "In our tests on 61 crystals, our DFT code and VASP agreed within 0.05 eV on a centre and 1 point on a share nine times in ten, but another choice of orbitals often changes a share by 10 to 60% of itself, and typically moves a centre by 0.1 eV, or by 0.3 for an early metal's d and 0.7 for a metal's p."}, "notes": ["Our DFT code projects the states on free atoms' orbitals, made orthogonal by Löwdin's method, and our own script averages over energy, so counts and shares are approximate.", "A shell's centre is the mean energy of the middle 80% of its filled states, over all its element's atoms, and its marks are the means around their 10% and 90% points. Its count includes its share of the bonds, so a formally empty shell has one too.", "What a shell has below the lowest energy that is counted, as in the 2s bands of N, O and F, is left out, so its count can be short.", "Energies are from the valence-band top, and states are counted down to −12 eV, or −17 for Ba 5p. A shell may have gaps between its marks, so its centre is a mean and needn't be a level. Weight in a distant band can pull a mark far out, and the centre too.", "The shares of the highest filled and the lowest empty state are means over any states that are degenerate with them. Those within 0.3 eV can differ, since a flatter band nearby can outweigh that state.", "The rest of the states lies in shells that aren't named, such as most elements' outer s, or in no orbital, as between the atoms. Most metals' empty p shells aren't projected on, so their neighbours' counts and shares take in part of that weight.", "The empty d shell of Ba is projected on for the shares, and not for the counts.", "The d shell of Ba is wide enough to take in part of the neighbours' states, so its weight in the filled states can be too high.", "These states are calculated without spin–orbit coupling, which would split Ba 5p.", "The remaining notes are on the crystal's structure and ground state.", "In our tests on thirteen oxides of pentavalent V, the gap in r²SCAN was from 13% narrower than the measured one to 30% wider, and more often wider."], "caution": "The crystal's structure or ground state is in some doubt; see the notes after the results.", "structure": {"cell": {"a": 7.762, "b": 10.134, "c": 4.956, "beta": 99.31}, "sites": [["Ba", "4b", 0, 0.2009, 0], ["V", "2a", 0.306, 0, 0.5603], ["P", "2a", 0.7226, 0, 0.4216], ["O", "2a", 0.1748, 0, 0.257], ["O", "2a", 0.5332, 0, 0.5114], ["O", "2a", 0.8559, 0, 0.6836], ["O", "4b", 0.2658, 0.1368, 0.7326], ["O", "4b", 0.2342, 0.3746, 0.2533]], "relaxed_in": "r²SCAN", "starting_structure": "a calculated one from the Open Quantum Materials Database"}, "values": {"filled_shells": {"Ba 5p": {"electrons_per_atom": 5.9, "centre_eV": -10.32, "lower_mark_eV": -10.6, "upper_mark_eV": -9.1}, "V 3d": {"electrons_per_atom": 3.0, "centre_eV": -3.09, "lower_mark_eV": -4.5, "upper_mark_eV": -2.2}, "P 3p": {"electrons_per_atom": 1.1, "centre_eV": -4.44, "lower_mark_eV": -6.1, "upper_mark_eV": -2.1}, "O 2p": {"electrons_per_atom": 5.0, "centre_eV": -2.16, "lower_mark_eV": -5.1, "upper_mark_eV": -0.4}}, "shares_within_0.3_eV_of_the_valence_band_top_percent": {"O 2p": 96, "Ba 5d": 2, "the rest": 2}, "shares_within_0.3_eV_of_the_conduction_band_bottom_percent": {"V 3d": 67, "O 2p": 25, "Ba 5d": 4, "the rest": 3}, "shares_of_the_highest_filled_state_percent": {"O 2p": 97, "Ba 5d": 1, "the rest": 1}, "shares_of_the_lowest_empty_state_percent": {"V 3d": 68, "O 2p": 20, "Ba 5d": 10, "the rest": 2}}, "ground_state": {"method": "r²SCAN", "program": "our DFT code", "energy_above_hull_meV_per_atom": 74, "magnetic_order": "none"}, "notes_on_the_results": {"notes": ["The highest energy at which Ba 5p holds most of the states is −10.10 eV, and the next band begins 2.40 eV above that.", "The remaining notes are on the crystal's structure and ground state.", "The crystal's relaxation moved far from the starting structure."]}, "run_times": {"this_property": ["Our DFT code, r²SCAN single point with density of states, 2 runs (11 atoms, 80 k-points, 972-point k-mesh for the density of states): 33 to 37 s each on 16 vCPUs (AMD EPYC).", "Of these, the runs added for the analysis of the shells (methods run: r²SCAN) used 9.9 vCPU-minutes.", "Of these, the runs added for the analysis of the band edges (methods run: r²SCAN) used 8.8 vCPU-minutes.", "A calculation may also rest on runs that weren't added for it."]}}